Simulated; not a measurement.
{"material": "amorphous SiO₂/largely crystalline HfO₂ with an oxide layer of 75% Sn and 25% Al", "family": "dipole layers between amorphous silica and largely crystalline hafnia", "design": {"dopant": "Sn", "codopant": "Al", "share": 25}, "added_cations_1e14_per_cm2": {"Al": 1.81, "Sn": 5.44}, "method": "Learned potentials made this structure. NEP89 quenched the two films, and PET-MAD relaxed them, and then, with every mass set to 25 u, melted the middle of the stack at 5000 K, held it at 3200 K for 4.5 ps, cooled it to 1400 K in 9 ps and then to 100 K, and relaxed it. r²SCAN at 500 eV (PAW, Γ point, dipole correction) then relaxed it for up to 12 steps, towards 0.12 eV/Å. Atoms tagged 0 stayed where the potentials put them, and those tagged 2 moved as one body. The undoped stacks' and crystalline oxides' values were calculated beforehand in the DFT code, with the same PAW files. A threshold shift is the vacuum step of a blank, which is the same stack with a layer of HfO₂, less this stack's.", "check_against_measurements": "This method missed its check: for six elements, differences between mean shifts were 0.32 V off, where 0.25 was allowed and predicting no change gives 0.44. That supports a large change's direction, and not its size. The other quantities are unchecked. Measured with Al alone, in other stacks: +40 mV for each 10¹⁴/cm² (Suarez-Segovia et al., IEEE Electron Device Letters), and +0.12 V for 0.56 nm of its oxide (Zheng et al., IEEE Transactions on Electron Devices, 2022). No measured shift was compared for Sn.", "limits": "There is no silicon channel, gate metal or fixed charge, and the layer was put at the interface by hand. The potentials have no explicit long-range electrostatics. PET-MAD's energies favour large dipoles more than r²SCAN's do, so it probably exaggerates differences between layers. The slab's free faces can set its gap. The melt's height is fixed by an assumed volume for each oxide, which the added thickness mostly repeats.", "note": "This is one small glass. Its step scatters from glass to glass by 0.6 to 1.2 V, depending on the layer, so only the mean of many is a prediction. A state's shares are as the DFT code divides it among the atoms, and another division would give other shares.", "zero_of_the_shifts": "The blank only adds HfO₂ to HfO₂, which should shift nothing, yet its vacuum step lies 0.26 ± 0.05 V from that of the stack with no layer, for an unknown cause. So the zero of these shifts is unsure by about that much, and those from the blank were mostly more negative than the measured ones.", "threshold_shift_of_all_cells_V": {"mean": 0.015, "standard_error": 0.067, "cells": 117, "mean_from_the_stack_with_no_layer": 0.282}, "r2SCAN": {"vacuum_step_hafnia_less_silica_eV": -3.059, "slab_gap_eV": 2.457, "highest_filled_state_shares": {"O": 0.96, "Si": 0.03, "Hf": 0.0, "Al": 0.01, "Sn": 0.0}, "lowest_empty_state_shares": {"O": 0.59, "Si": 0.01, "Hf": 0.05, "Al": 0.01, "Sn": 0.33}, "threshold_shift_V": 1.197, "largest_force_left_eV_per_angstrom": 0.092, "dopants": {"Al": {"effective_coordination_number": 3.85, "oxygen_bond_angstrom": 1.779, "share_of_its_oxygens_on_Si": 0.25, "share_of_its_oxygens_on_Hf": 0.38}, "Sn": {"effective_coordination_number": 4.95, "oxygen_bond_angstrom": 2.029, "share_of_its_oxygens_on_Si": 0.25, "share_of_its_oxygens_on_Hf": 0.58}}, "Si_O_Si_bridges": 44, "oxygens_on_one_Si": 8, "O_O_bonds": 0}, "structure_from_the_learned_potentials": {"cell_angstrom": [10.5, 10.5, 29.0], "elements": "O O O O Si O Si O O O O O Si O O Si Si Si O Si Si O O O Si O Si O O Si O O O Si O O O O O Si Si O O Si O O O O O Si Si O O O O O O Si Si O Si O O O Si Si O O Si O O Si O Hf Hf O O O O O O O O O O O O Hf O O Hf Hf O O O Hf Hf O O Hf O Hf Hf O Hf Hf Hf Hf O O Hf O Hf O O O O O O O O O O Hf O O O O Hf Hf Hf Hf O O O O Hf O Hf O O Hf O O O O Al O O Sn O Al O Sn Sn Sn Sn O O O O O Sn O O O O", "tags": "01001111001000010100011011110001001000001110110010001011111100011010110121211222221112211222122211121112112111222212111121112122211212222221211111111111111111111111111", "positions_angstrom": [[7.958, 3.794, 7.518], [6.117, 8.594, 9.921], [5.118, 6.359, 5.218], [9.864, 5.05, 5.968], [2.882, 9.746, 9.382], [0.778, 2.867, 9.621], [3.519, 4.549, 10.771], [6.376, 10.066, 11.991], [9.252, 0.925, 7.67], [0.346, 1.408, 5.537], [5.048, 4.361, 11.316], [6.62, 9.999, 7.532], [1.799, 3.466, 8.481], [5.679, 4.941, 7.307], [5.818, 0.955, 5.359], [3.262, 7.502, 11.451], [1.825, 1.175, 6.214], [6.076, 8.533, 11.541], [1.164, 7.209, 6.425], [4.845, 2.131, 5.91], [5.746, 4.946, 5.674], [6.552, 3.445, 9.53], [6.68, 2.244, 11.747], [1.703, 10.051, 6.22], [0.975, 1.389, 10.315], [4.69, 7.929, 12.114], [7.921, 6.343, 11.006], [7.638, 4.823, 11.513], [5.318, 7.782, 7.548], [0.31, 5.913, 6.999], [3.46, 8.271, 5.873], [2.65, 3.93, 11.939], [8.858, 8.914, 8.699], [5.643, 9.071, 8.481], [2.82, 8.844, 10.697], [2.117, 8.838, 8.299], [7.311, 4.863, 5.21], [4.976, 3.59, 5.158], [1.847, 2.175, 7.502], [2.095, 8.552, 6.7], [8.964, 7.344, 9.145], [8.246, 2.036, 14.526], [7.724, 0.55, 9.895], [9.296, 1.217, 6.04], [8.173, 7.497, 16.336], [3.17, 3.887, 9.29], [4.357, 10.012, 8.799], [9.771, 6.56, 8.025], [7.542, 6.527, 9.399], [6.4, 3.652, 7.991], [5.002, 7.804, 5.948], [8.697, 2.614, 5.464], [9.444, 6.965, 10.702], [8.28, 0.032, 5.491], [10.298, 0.328, 9.936], [8.712, 0.727, 12.311], [3.377, 6.169, 10.548], [9.008, 0.039, 9.018], [7.345, 0.78, 11.464], [2.088, 7.186, 12.509], [6.719, 10.214, 5.895], [3.318, 1.574, 5.636], [5.481, 2.404, 7.42], [1.209, 1.535, 11.873], [9.016, 0.737, 13.889], [8.514, 4.124, 6.022], [2.304, 0.699, 9.667], [6.064, 8.851, 5.27], [6.494, 3.716, 11.094], [7.184, 7.423, 11.967], [1.253, 4.799, 7.732], [1.909, 7.494, 14.068], [6.255, 2.441, 22.018], [8.56, 9.499, 19.76], [7.72, 2.439, 23.411], [2.644, 6.789, 17.841], [10.097, 4.2, 20.208], [1.002, 5.941, 22.022], [1.002, 9.446, 22.018], [1.005, 2.444, 22.028], [8.978, 9.454, 21.82], [3.766, 7.695, 23.777], [5.172, 0.931, 16.285], [2.869, 1.724, 14.165], [7.137, 4.212, 16.379], [6.572, 4.187, 23.84], [3.729, 9.456, 21.822], [0.64, 0.64, 18.013], [4.499, 0.72, 19.954], [3.764, 4.193, 23.788], [5.142, 7.69, 22.312], [7.725, 5.938, 23.41], [4.981, 9.261, 18.225], [1.327, 7.694, 23.83], [8.98, 2.442, 21.829], [5.136, 0.692, 22.31], [6.242, 4.122, 18.317], [2.399, 4.465, 19.712], [7.398, 0.653, 19.873], [10.386, 0.694, 22.313], [9.822, 2.865, 18.028], [6.436, 7.785, 17.713], [3.665, 9.263, 19.743], [6.578, 7.689, 23.836], [3.652, 6.067, 19.716], [5.879, 0.644, 18.096], [7.725, 9.443, 23.407], [3.504, 2.647, 19.757], [10.057, 0.748, 19.979], [1.736, 2.194, 18.921], [2.474, 5.941, 23.407], [6.252, 9.441, 22.022], [2.473, 2.443, 23.416], [9.012, 4.193, 23.784], [4.393, 4.117, 15.749], [1.32, 0.691, 23.839], [2.147, 1.192, 16.603], [7.588, 7.769, 19.633], [2.73, 6.242, 14.794], [7.591, 4.129, 19.821], [9.012, 0.691, 23.785], [10.119, 7.676, 20.235], [9.447, 0.846, 16.806], [8.826, 5.996, 19.721], [6.569, 0.692, 23.836], [2.32, 7.63, 20.141], [3.762, 0.694, 23.784], [1.324, 4.195, 23.842], [10.39, 7.694, 22.308], [8.642, 2.356, 19.709], [0.994, 7.833, 18.643], [10.388, 4.191, 22.316], [2.514, 8.958, 14.336], [8.979, 5.944, 21.824], [9.016, 7.695, 23.778], [3.732, 5.939, 21.824], [2.473, 9.446, 23.406], [3.729, 2.446, 21.83], [5.137, 4.188, 22.315], [9.509, 4.703, 15.899], [6.253, 5.937, 22.025], [0.845, 4.157, 18.475], [4.891, 7.65, 20.216], [7.38, 9.659, 17.613], [0.091, 0.88, 14.159], [9.888, 9.204, 18.273], [1.871, 2.741, 12.916], [5.374, 7.2, 16.166], [10.374, 6.035, 18.322], [9.09, 9.349, 16.289], [4.938, 5.698, 18.165], [8.163, 5.714, 16.401], [7.52, 5.89, 18.08], [0.812, 5.104, 15.069], [3.861, 5.932, 16.388], [8.584, 2.711, 16.31], [3.773, 2.288, 15.944], [4.897, 4.187, 20.198], [8.479, 9.824, 14.505], [4.664, 2.636, 18.122], [0.755, 3.632, 13.897], [0.422, 7.039, 14.615], [1.688, 0.128, 14.912], [1.95, 9.738, 18.778], [7.295, 2.251, 17.975], [0.684, 9.495, 16.334], [1.771, 4.432, 16.714]]}, "structure_after_r2SCAN": {"cell_angstrom": [10.5, 10.5, 29.0], "elements": "O O O O Si O Si O O O O O Si O O Si Si Si O Si Si O O O Si O Si O O Si O O O Si O O O O O Si Si O O Si O O O O O Si Si O O O O O O Si Si O Si O O O Si Si O O Si O O Si O Hf Hf O O O O O O O O O O O O Hf O O Hf Hf O O O Hf Hf O O Hf O Hf Hf O Hf Hf Hf Hf O O Hf O Hf O O O O O O O O O O Hf O O O O Hf Hf Hf Hf O O O O Hf O Hf O O Hf O O O O Al O O Sn O Al O Sn Sn Sn Sn O O O O O Sn O O O O", "tags": "01001111001000010100011011110001001000001110110010001011111100011010110121211222221112211222122211121112112111222212111121112122211212222221211111111111111111111111111", "positions_angstrom": [[7.958, 3.794, 7.518], [6.112, 8.616, 9.933], [5.118, 6.359, 5.218], [9.864, 5.05, 5.968], [2.879, 9.746, 9.392], [0.768, 2.86, 9.617], [3.443, 4.553, 10.837], [6.349, 10.096, 12.012], [9.252, 0.925, 7.67], [0.346, 1.408, 5.537], [4.972, 4.35, 11.374], [6.62, 9.999, 7.532], [1.799, 3.466, 8.481], [5.679, 4.941, 7.307], [5.818, 0.955, 5.359], [3.258, 7.528, 11.51], [1.825, 1.175, 6.214], [6.073, 8.564, 11.545], [1.164, 7.209, 6.425], [4.845, 2.131, 5.91], [5.746, 4.946, 5.674], [6.508, 3.501, 9.54], [6.607, 2.276, 11.744], [1.703, 10.051, 6.22], [0.957, 1.403, 10.353], [4.697, 7.953, 12.142], [7.898, 6.369, 10.995], [7.57, 4.864, 11.526], [5.318, 7.782, 7.548], [0.31, 5.913, 6.999], [3.46, 8.271, 5.873], [2.554, 3.969, 12.022], [8.858, 8.914, 8.699], [5.643, 9.071, 8.481], [2.81, 8.834, 10.708], [2.117, 8.838, 8.299], [7.311, 4.863, 5.21], [4.976, 3.59, 5.158], [1.847, 2.175, 7.502], [2.095, 8.552, 6.7], [8.963, 7.343, 9.137], [8.116, 2.285, 14.716], [7.757, 0.562, 9.96], [9.296, 1.217, 6.04], [7.959, 7.751, 16.604], [3.132, 3.891, 9.354], [4.357, 10.012, 8.799], [9.771, 6.56, 8.025], [7.522, 6.556, 9.392], [6.4, 3.652, 7.991], [5.002, 7.804, 5.948], [8.697, 2.614, 5.464], [9.432, 6.954, 10.698], [8.28, 0.032, 5.491], [10.293, 0.329, 9.966], [8.582, 0.852, 12.491], [3.302, 6.174, 10.64], [9.011, 0.043, 9.026], [7.306, 0.824, 11.502], [2.146, 7.278, 12.654], [6.719, 10.214, 5.895], [3.318, 1.574, 5.636], [5.481, 2.404, 7.42], [1.094, 1.614, 11.929], [8.823, 0.94, 14.072], [8.514, 4.124, 6.022], [2.301, 0.69, 9.758], [6.064, 8.851, 5.27], [6.427, 3.753, 11.099], [7.193, 7.464, 11.971], [1.253, 4.799, 7.732], [1.794, 7.595, 14.17], [5.853, 2.689, 22.348], [8.273, 9.76, 20.049], [7.317, 2.687, 23.74], [2.337, 7.04, 18.187], [9.739, 4.441, 20.509], [0.599, 6.19, 22.351], [0.6, 9.694, 22.348], [0.602, 2.693, 22.358], [8.575, 9.703, 22.15], [3.364, 7.943, 24.107], [4.917, 1.181, 16.587], [2.695, 1.763, 14.299], [6.976, 4.459, 16.612], [6.17, 4.435, 24.17], [3.327, 9.704, 22.151], [0.435, 0.875, 18.271], [4.15, 0.936, 20.354], [3.362, 4.441, 24.117], [4.74, 7.938, 22.641], [7.322, 6.186, 23.739], [4.762, 9.523, 18.583], [0.925, 7.942, 24.16], [8.578, 2.69, 22.158], [4.734, 0.94, 22.64], [5.96, 4.324, 18.431], [2.041, 4.701, 20.018], [7.086, 0.913, 20.145], [9.984, 0.943, 22.642], [9.52, 3.178, 18.296], [6.2, 8.063, 17.953], [3.375, 9.503, 20.057], [6.175, 7.938, 24.166], [3.326, 6.284, 20.053], [5.611, 0.91, 18.428], [7.322, 9.691, 23.737], [3.215, 2.902, 20.091], [9.741, 1.013, 20.275], [1.477, 2.448, 19.129], [2.072, 6.19, 23.737], [5.849, 9.689, 22.351], [2.07, 2.691, 23.745], [8.61, 4.442, 24.114], [4.177, 4.222, 16.291], [0.918, 0.94, 24.169], [1.897, 1.361, 16.78], [7.26, 8.044, 19.885], [2.559, 6.383, 15.034], [7.227, 4.356, 20.022], [8.609, 0.939, 24.115], [9.748, 7.93, 20.553], [9.292, 1.116, 17.04], [8.465, 6.235, 20.015], [6.167, 0.94, 24.166], [1.975, 7.882, 20.486], [3.36, 0.943, 24.113], [0.921, 4.444, 24.172], [9.987, 7.943, 22.638], [8.351, 2.631, 19.979], [0.688, 8.07, 18.986], [9.986, 4.439, 22.646], [2.284, 9.085, 14.522], [8.577, 6.192, 22.154], [8.614, 7.944, 24.107], [3.329, 6.188, 22.154], [2.071, 9.694, 23.735], [3.327, 2.695, 22.159], [4.734, 4.436, 22.645], [9.327, 4.936, 16.098], [5.851, 6.186, 22.355], [0.544, 4.434, 18.738], [4.545, 7.874, 20.546], [7.15, 9.934, 17.851], [-0.086, 1.034, 14.31], [9.635, 9.48, 18.574], [1.73, 2.812, 12.994], [5.025, 7.39, 16.55], [10.024, 6.286, 18.626], [8.837, 9.624, 16.563], [4.561, 5.801, 18.486], [8.004, 5.966, 16.68], [7.22, 6.156, 18.317], [0.616, 5.256, 15.215], [3.504, 6.098, 16.741], [8.376, 2.931, 16.528], [3.507, 2.412, 16.034], [4.493, 4.467, 20.584], [8.232, 10.092, 14.78], [4.544, 2.783, 18.615], [0.765, 3.715, 14.143], [0.27, 7.123, 14.577], [1.436, 0.223, 15.125], [1.69, 9.959, 19.038], [7.089, 2.447, 18.158], [0.419, 9.649, 16.569], [1.507, 4.77, 16.983]]}, "run_times": ["melt and quench of 2 cells with the learned potential PET-MAD, 64 runs (167 atoms): 3,048 to 6,376 s each on 4 vCPUs (AMD EPYC, Intel Xeon).", "r²SCAN relaxation, 128 runs (167 atoms): 121 to 1,069 s each on 16 vCPUs (AMD EPYC, Intel Xeon).", "HSE06 single point, 2 runs (167 atoms): 649 to 962 s each on 16 vCPUs (Intel Xeon)."]}